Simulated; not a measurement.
{"formula": "BaCaPt10", "space_group": "Pmmm", "property": "optical response and colour of a metal", "method": {"name": "r²SCAN", "program": "dft", "known_error": "In our tests on 21 metals, its reflectance near 633 nm missed the measured one by 4 percentage points in the median, but by 19 to 28 in copper, TiN and AuAl₂, and in an earlier test by 38 in VN."}, "notes": ["The spectrum is that of independent particles, without local fields or spin–orbit coupling. The free electrons' damping isn't calculated, but taken as 0.1 eV. The transitions between bands are smeared by 0.1 eV, and their lifetimes, which would smooth peaks and dips, are left out.", "A reflectance is a flat surface's at normal incidence, and the colour is that of its mirror reflection in daylight. They and ε are means over polarisations. The film is free-standing and has that mean ε, and the sunlight is AM1.5G. The sphere is far smaller than the wavelength, and a value for a range is a mean over photon energy.", "The lowest plasmon is taken as the first energy at which ε₁ rises through zero with an ε₂ under 2, or under 5 if that zero is sharp. The strongest peak of energy loss can lie far higher. Over 8 eV ε₁ often grazes zero, so the plasmon can be many eV wide, and another zero could have counted. Its energy hasn't been tested against measurement."], "values": {"unscreened_plasma_energy_of_free_electrons_eV": 4.59, "least_unscreened_plasma_energy_over_polarisations_eV": 4.19, "polarisation_of_plasmon_and_onset": "along a", "lowest_plasmon_eV": 22.82, "interband_onset_eV": null, "reflectance_percent": {"450 nm": 60, "550 nm": 64, "633 nm": 63, "650 nm": 63}, "permittivity_at_633_nm": {"ε1": -7.7, "ε2": 22}, "interband_ε2": {"0.5 eV": 100, "0.75 eV": 54, "1 eV": 49, "1.25 eV": 39, "1.5 eV": 29, "2 eV": 22, "3 eV": 11, "5 eV": 5.8}, "plasmonic_quality_−ε1/ε2_at_633_nm": 0.35, "colour_CIELAB": {"L*": 84, "a*": -2, "b*": 3, "C*": 3}, "sunlight_absorbed_by_an_opaque_piece_percent": 33, "daylight_through_a_10_nm_film_percent": 21, "width_of_hyperbolic_range_eV": 0.0, "absorption_of_a_small_sphere_in_water_um2_per_um3": {"400 to 700 nm": 15, "700 to 1350 nm": 4.1}, "mean_interband_ε2_from_800_to_2500_nm": 49}, "structure": {"cell": {"a": 4.357, "b": 5.458, "c": 9.469}, "sites": [["Ba", "1a", 0, 0, 0], ["Ca", "1g", 0, 0.5, 0.5], ["Pt", "1d", 0.5, 0, 0.5], ["Pt", "1f", 0.5, 0.5, 0], ["Pt", "2q", 0, 0, 0.3404], ["Pt", "2r", 0, 0.5, 0.176], ["Pt", "4v", 0.5, 0.2521, 0.2558]], "relaxed_in": "r²SCAN", "starting_structure": "a calculated one from the Alexandria database"}, "ground_state": {"method": "r²SCAN", "program": "dft", "energy_above_hull_meV_per_atom": 5, "magnetic_order": "none"}, "notes_on_the_results": {"notes": ["The free electrons' plasma energy is 4.59 eV (5.2 along a, 4.3 along b and 4.2 along c). The plasmon is given for light polarised along a, where the crystal conducts best. That polarisation's ε₁ first rises through zero at 6.96 eV, but with an ε₂ of 2.7 that is too damped to count as a plasmon. With such a loss a zero counts only if its width is under a fifth of its energy, and this one's width is 3.09 eV. The lowest zero that is sharp, or has little loss, is the plasmon at 22.82 eV.", "For light polarised along a, the ε₂ of the transitions between bands is already over 1 at 0.3 eV, the lowest energy that is looked at, so no onset is given. A clear window, in which it stays under 1 just above the plasmon, is looked for only where the plasmon lies under 5 eV.", "At 633 nm, by axis, ε is −19 + 22i along a, −1.4 + 22i along b and −2.6 + 22i along c. Depending on the polarisation, it reflects 74% along a, 56% along b and 57% along c, a contrast of 18 points.", "The absorption of a small sphere of it in water has no strong, clear peak between 0.5 and 5 eV, but rises to 87 μm² per μm³ by 5 eV. The sphere's plasmon needs ε₁ near −3.5 and a small ε₂.", "From 6.97 eV to 7.25 eV, ε₁ is negative for one polarisation and positive for another, and that is the widest of several such stretches. But to count as hyperbolic it has to be larger in size than ε₂ in both, and no such range is 0.05 eV wide. Within that stretch it comes nearest at 7.08 eV, where ε is 0.28 + 2.5i along a, −0.09 + 3.8i along b and −0.27 + 3.7i along c."]}, "run_times": {"this_property": ["r²SCAN single point with independent-particle optics (12 atoms, 280 k-points, 140-point k-mesh for the optics, 228 bands, k·p interpolation between the k-points): 3.3 min on 4 vCPUs (AMD EPYC)."]}}